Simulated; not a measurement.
{"formula": "BN", "space_group": "F-43m", "property": "phonon-limited carrier mobility", "of": {"carriers": "holes"}, "method": {"name": "Iterated Boltzmann equation with all phonons and electron–phonon matrix elements in PBEsol at the structure given, dipoles and quadrupoles included, on bands that our own script fitted to HSE06's, with spin–orbit coupling in the bands but not in the permittivities", "program": "ABINIT 10.8.3, and our DFT code for HSE06's bands", "known_error": "It leaves out defects, dopants and two-phonon scattering, and in our tests on ten mobilities it gave 0.7 to 3.2 times the measured value, and typically 1.7 times."}, "notes": ["The remaining notes are on the crystal's structure and ground state.", "The measured crystal that matches it was made under high pressure, and may be only metastable at normal pressure.", "A real form can lie above another if it is made at high pressure or temperature. DFT can also misrank two forms, as r²SCAN puts rutile above anatase, and hcp Co above bcc.", "The gap in r²SCAN is typically 20 to 30% too narrow, by our tests."], "caution": "Some of these results are doubtful; see the notes after them.", "structure": {"cell": {"a": 3.61}, "sites": [["B", "4a", 0, 0, 0], ["N", "4c", 0.25, 0.25, 0.25]], "relaxed_in": "r²SCAN", "starting_structure": "a measured one from the Crystallography Open Database"}, "values": {"drift_mobility_300K_cm2_per_V_s": 390, "weighted_mobility_300K_cm2_per_V_s": 930, "diffusion_coefficient_300K_cm2_per_s": 10, "momentum_relaxation_time_300K_fs": 170, "acoustic_branches_share_of_resistance_to_nearest_5_percent": 75, "conductivity_mass_300K_in_electron_masses": 0.78, "density_of_states_mass_of_all_valleys_300K_in_electron_masses": 1.8, "effective_density_of_states_300K_1e19_per_cm3": 6.0, "modelled_seebeck_coefficient_at_1e18_per_cm3_300K_microvolt_per_K": 560, "modelled_highest_power_factor_300K_microwatt_per_cm_K2": 200, "electronic_permittivity": 4.2, "static_permittivity": 6.5, "highest_phonon_energy_meV": 161}, "measured": ["The measured static permittivity is 6.8, from the refractive index's dispersion, on thin platelets (Eremets et al., Physical Review B, 1995).", "The measured electronic permittivity is 4.46, from optical interference spectra, on platelets (Eremets et al., Physical Review B, 1995).", "A static permittivity can change greatly with temperature where a phonon is soft."], "ground_state": {"method": "r²SCAN", "program": "our DFT code", "energy_above_hull_meV_per_atom": 59, "magnetic_order": "none"}, "notes_on_the_results": {"notes": ["The power factor isn't converged with the carriers' mesh of wavevectors.", "The holes lie in one valley at Γ. The band nearest the gap holds 80% of the holes, and the next bands hold the rest.", "The permittivities are PBEsol's, with its gap widened by 1.45 eV, as much as HSE06 widens it between PBEsol's edges. 1/ε∞ − 1/ε₀, together with the polar phonons' energy, sets how strongly those of long wavelength scatter. At shorter wavelengths the scattering keeps more of PBEsol's own screening.", "The Seebeck coefficient and the power factor are from a model with these carriers alone, in which the conductivity is a power of the energy, fitted to the Boltzmann equation's solution. The power factor is the highest within the doping that the model covers, at about 2 × 10²⁰ per cm³. The power factor is still rising there, but the model covers no higher doping. The model leaves out scattering by dopants, screening by their carriers, and phonon drag. In our tests on 19 samples of seven crystals, within the doping that it covers, it gave 0.3 to 1.4 times the measured Seebeck coefficients, and typically 0.8 times. It gave 1.2 to 6 times four measured power factors. Whether a crystal with so wide a gap can be doped that far isn't calculated. With a third as many wavevectors the power factor is 35% higher, so it isn't converged and is probably too high.", "With PBEsol's own bands (conductivity mass 0.84 mₑ) and electronic permittivity (4.6), the mobility would be about the same. With a third as many wavevectors for the carriers, the mobility is 2% higher.", "The remaining notes are on the crystal's structure and ground state.", "The crystal lies 59 meV per atom above another structure of this formula, a measured one (COD 9008997) in space group P6_3/mmc, whose strongest bonds, judged by their lengths, form layers."]}, "run_times": {"this_property": ["ABINIT, PBEsol search for band valleys with its ground state (2 atoms, bands with spin–orbit coupling): 54 s on 32 vCPUs (AMD EPYC).", "ABINIT, PBEsol DFPT electron–phonon coupling with its ground state and iterative Boltzmann mobilities (2 atoms, 6×6×6 q-mesh, k-meshes up to 58×58×58 near the band edge, bands with spin–orbit coupling): 14 min on 32 vCPUs (AMD EPYC)."]}}